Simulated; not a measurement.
{"formula": "Mn2VO5", "space_group": "C2/c", "property": "refractive index and optical absorption", "method": {"name": "r²SCAN+U by independent particles, moved to HSE06's gap, without excitons, local fields, phonons or spin–orbit coupling", "program": "dft", "known_error": "We have no test on magnets, and in our tests on 54 other crystals with direct gaps over 1.2 eV, it missed the refractive index measured below the gap by 3% on average."}, "notes": ["The onsets share the error of HSE06's gap. In our tests on 44 magnetic insulators of 3d metals, HSE06 missed the measured gap, mostly an edge of absorption, by 0.7 eV on average, and was usually too wide.", "Coordinates of k are in the reciprocal axes of the conventional cell.", "The remaining notes are on the crystal's structure and ground state.", "In our tests on oxides, the gap in r²SCAN with a U missed measured ones by 0.5 eV on average, and was about as often too wide as too narrow.", "r²SCAN+U can choose the wrong magnetic order, or give one to a crystal that really has none."], "caution": "Some of these results are doubtful; see the notes after them.", "structure": {"cell": {"a": 7.706, "b": 8.265, "c": 7.169, "beta": 120.38}, "sites": [["Mn", "4a", 0, 0, 0], ["Mn", "4c", 0.25, 0.25, 0], ["V", "4e", 0, 0.3857, 0.25], ["O", "4e", 0, 0.9052, 0.25], ["O", "8f", 0.0181, 0.2627, 0.072], ["O", "8f", 0.2086, 0.4884, 0.8657]], "relaxed_in": "r²SCAN+U (U = 1.7 eV on Mn and 1 eV on V)", "starting_structure": "a calculated one from the Alexandria database"}, "values": {"refractive_index_at_long_wavelengths": 2.36, "electronic_permittivity": 5.57, "refractive_index_at_589_nm": 2.99, "refractive_index_at_589_nm_by_polarisation": {"nearly perpendicular to the bc plane": 2.52, "along b": 2.8, "at 7° from c": 3.64}, "birefringence_at_long_wavelengths": 0.252, "birefringence_at_589_nm": 1.114, "abbe_number": null, "onset_of_direct_absorption_at_1_per_μm_eV": 1.96, "onset_above_band_gap_eV": 0.13, "onset_of_direct_absorption_at_10_per_μm_eV": 2.06, "direct_absorption_at_589_nm_per_μm": 16, "efficiency_of_an_ideal_solar_cell_0.5_μm_thick_by_direct_absorption_percent": 21.0}, "ground_state": {"method": "r²SCAN+U", "program": "dft", "energy_above_hull_meV_per_atom": 35, "magnetic_order": "antiferromagnetic"}, "notes_on_the_results": {"notes": ["Every transition is moved up by 0.99 eV, which makes the least direct gap 1.96 eV, as in HSE06. The band gap in HSE06 is 1.83 eV, and without phonons nothing is absorbed between the two.", "The transition across r²SCAN+U's least direct gap, at the zone-boundary point k = (0, 1, 0), is weak: its Kane energy 2|p|²/m is 0.31 eV, as a mean over polarisations. No transition at that point up to 3.0 eV higher has a mean Kane energy of 1 eV. But absorption is strong just above that gap, so the transition across the least direct gap doesn't describe the edge.", "Some polarisation reaches 1 per μm at 1.96 eV, and at 2.19 eV all of them do, a spread of 0.23 eV. The first polarisation lies at 8° from c and the last nearly perpendicular to the bc plane, 89° apart.", "Up to 9 eV, the mean ε₂, smoothed, has peaks of 4.4 at 2.3 eV, 4.1 at 3.7 eV, 6.4 at 5.3 eV and 4.8 at 7.0 eV.", "Light of 589 nm lies above the direct gap, so the index there is the real part of a complex one, which we haven't tested and which can change fast with the wavelength. The mean index doesn't rise from 656 nm to 486, where it is 2.80 and 1.98, so it has no Abbe number.", "The mean indices, the absorption, its onsets and the efficiency are from n and k averaged over the three principal polarisations, whose permittivities are the eigenvalues of the complex tensor. The electronic permittivity is the mean of those eigenvalues in the static limit, and so needn't be the mean index squared. At 589 nm the three polarisations have indices of 2.53, 2.80 and 3.64, and coefficients 4πk/λ of 0.63, 15 and 32 per μm. The onsets that are given for single polarisations are for linear ones, which needn't be these. Where the polarisations differ much, a real film or powder can be far from their mean, depending on its grains' size and orientation.", "Sunlight (AM1.5G) offers 18.7 mA/cm² above the band gap of 1.83 eV, of which a film 500 nm thick on a mirror, with no reflection at its front, absorbs 15.0 by direct transitions. With only the radiative loss of a perfect absorber with that gap, a film's efficiency would be 21.0%. That is as uncertain as the absorption near the edge.", "The shift exceeds the gap that it corrects, so the strength of the absorption near the edge is uncertain. Where that absorption is strong, the index is uncertain too, even at long wavelengths. In a magnet one shift for all transitions is crude, and those within an ion's own shell, which colour many such crystals, are missing."]}, "run_times": {"this_property": ["HSE06 single point with band energies (16 atoms, 36 k-points, bands at 4 k-points, spin-polarised): 43 s on 16 vCPUs (AMD EPYC).", "r²SCAN+U single point with independent-particle optics, 2 runs (16 atoms, 180 k-points, spin-polarised): 51 s (1 k-point for the optics, 51 empty bands) and 22 min (75 empty bands) on 16 vCPUs (AMD EPYC).", "Together these used 6.2 vCPU-hours."]}}